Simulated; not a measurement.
{"formula": "YIr2B2C", "space_group": "I4/mmm", "property": "relaxed structure and formation energy", "method": {"name": "r²SCAN", "program": "dft", "known_error": "On alloys and other crystals with few anions or none in our tests, it missed measured formation enthalpies by 0.05 eV per atom and volumes by 1.5% on average. Its competing phases and elements may have used any of our builds. Put on one zero, their energies agreed within 0.13 meV per atom in nine of ten, but about one magnetic run in fifty ended in another state."}, "notes": ["A learned potential took the relaxation's first steps, and DFT finished it. No distortion of lower symmetry was looked for, except any that an order of spins or orbitals brings, so the crystal may be unstable against one.", "The values with spin–orbit coupling rest on a further run, with no atom moved. All the others leave it out.", "The hull is built from a list of measured and predicted phases of these elements, in the same method. Most of those were relaxed by a learned potential and then loosely by DFT, which in a few left the potential's cell as it was.", "In our tests the cohesive energies of 22 transition metals missed by 0.4 eV per atom on average, and a compound carries its elements' errors in proportion.", "The states at the Fermi level are averaged over about 0.1 eV.", "Our list of phases has no other structure of this formula, so none was compared."], "structure": {"cell": {"a": 3.782, "c": 10.487}, "sites": [["Y", "2a", 0, 0, 0], ["Ir", "4d", 0, 0.5, 0.25], ["B", "4e", 0, 0, 0.3567], ["C", "2b", 0, 0, 0.5]], "relaxed_in": "r²SCAN", "before_relaxation": {"source": "a calculated one from the Alexandria database", "space_group": "I4/mmm", "cell": {"a": 3.815, "c": 10.486}, "sites": [["Y", "2a", 0, 0, 0], ["Ir", "4d", 0, 0.5, 0.25], ["B", "4e", 0, 0, 0.3563], ["C", "2b", 0, 0, 0.5]]}}, "values": {"formation_energy_eV_per_atom": -0.64, "energy_above_hull_meV_per_atom": 61, "cohesive_energy_eV_per_atom": 7.03, "band_gap_eV": 0.0, "states_at_fermi_level_per_eV_per_atom": 0.31, "unenhanced_sommerfeld_coefficient_mJ_per_K2_per_mol_of_atoms": 0.72, "density_g_per_cm3": 11.22, "volume_Å3_per_atom": 12.5, "magnetic_order": "none", "formation_energy_with_spin_orbit_eV_per_atom": -0.631, "band_gap_with_spin_orbit_eV": 0.0, "states_at_fermi_level_with_spin_orbit_per_eV_per_atom": 0.34, "dimensions_of_bonding": 3, "is_polar": false, "nearest_neighbours_Å": {"B–C": 1.5, "Ir–B": 2.2, "Y–C": 2.67}, "neighbours": {"Y": "4 C at 2.67 Å, 8 B at 3.07 Å and 8 Ir at 3.23 Å", "Ir": "4 B at 2.20 Å, 4 Ir at 2.67 Å and 4 Y at 3.23 Å [IrB₄ tetrahedron, angles 105 to 119°]", "B": "1 C at 1.50 Å and 4 Ir at 2.20 Å", "C": "2 B at 1.50 Å (180° apart) and 4 Y at 2.67 Å"}, "shortest_distances_of_other_pairs_Å": {"Y–Y": 3.78}, "lowest_mixture_of_other_formulas": [{"formula": "YIr2B2", "space_group": "Fddd", "share_of_atoms": 0.833, "formation_energy_eV_per_atom": -0.841, "structure_is_from": "the Materials Project"}, {"formula": "C", "share_of_atoms": 0.167}], "energy_above_that_mixture_meV_per_atom": 61}, "notes_on_the_results": {"notes": ["Through its 4 C, Y shares edges with 4 Y, and corners with 4 Y (Y–C–Y 180°). That count leaves out Ir and B.", "The formation energy is relative to hcp Y (ferromagnetic in r²SCAN, unlike the real metal; the moments lower that metal by about 40 meV per Y atom), fcc Ir, α-rhombohedral B and graphite.", "The relaxed crystal is itself among the listed phases, one built by analogy with a form of CeIr₂B₂C.", "No lower state came from starting with parallel spins."]}, "run_times": {"relaxation_and_ground_state": ["The learned potential PET-MAD, first guess at the structure, which DFT may not use (6 atoms): 14 s on 4 vCPUs (Intel Xeon).", "r²SCAN single point, 5 runs (6 atoms): from 7 s (512 k-points, light settings) to 10 s (1,200 k-points) on 4 vCPUs (Intel Xeon), summing to 43 s.", "r²SCAN relaxation (6 atoms, 512 k-points, 5 steps): 9 s on 4 vCPUs (Intel Xeon).", "r²SCAN relaxation (6 atoms, 1,200 k-points, 5 steps): 14 s on 16 vCPUs (Intel Xeon).", "r²SCAN single point with band energies (6 atoms, 576 k-points, bands at 284 k-points): 11 s on 4 vCPUs (Intel Xeon).", "r²SCAN single point with density of states (6 atoms, 243 k-points, 1,944-point k-mesh for the density of states): 12 s on 4 vCPUs (Intel Xeon).", "r²SCAN+SOC single point with density of states (6 atoms, 243 k-points, 1,944-point k-mesh for the density of states): 9 s on 16 vCPUs (Intel Xeon).", "Together these used 12 vCPU-minutes."]}}